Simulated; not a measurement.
{"material": "P6₃/mmc Nb₂AlC(0001) on Pm-3m TaIr₃(111)", "family": "joints between two conductors", "design": {"substrate": "TaIr3", "film": "Nb2AlC", "fit": 1}, "method": "One abrupt interface between two stoichiometric slabs in vacuum, at 0 K, with the film strained to the substrate. Each crystal was relaxed beforehand in r²SCAN+rVV10 in VASP. The learned potential PET-MAD ranked its faces and endings, and with D3 chose the arrangement, and but for a ferromagnet set the film's thinning and inner displacements and each slab's far face, which DFT holds as they are. r²SCAN+rVV10 in our DFT code (PAW, 480 eV, dipole correction) relaxed up to 6 Å on each side of the interface, and the same atoms of each slab alone, for up to three pairs of endings. The values are those of the pair with the highest work of separation less what its two cuts cost in the potential.", "check_against_measurements": {"summary": "The works were compared with published values for 30 pairs. The 6 pairs of solid elements, whose values rest on estimated surface energies, were 0.27 J/m² off (root mean square), but the 24 of a metal on a carbide, nitride or boride, mostly measured as liquid drops and then raised by 28% (the median by which the solid metals' calculated surface energies exceed their liquids' measured surface tensions), were 1.3 J/m² too high on average, and their differences hardly beat predicting none (1.15 against 1.26 J/m²). The work functions of 41 faces, nearly all of elements, were 0.31 eV off, and 0.11 eV too low on average. Works between other compounds, and the distance, are unchecked. About a fifth of the library was added after this comparison: most of its magnets, ordered alloys and semimetals, every crystal of over 24 atoms, and those with Pr, Nd or a noble gas.", "properties": {"work of separation": {"bar": "missed, with an error in a change of 1.18 J/m², against a bar of 0.45 and 1.44 for predicting no change", "least_change_taken_as_resolved": "1.45 J/m²"}, "contact potential": {"bar": "missed, with an error in a change of 0.41 eV, against a bar of 0.30 and 0.82 for predicting no change", "least_change_taken_as_resolved": "0.45 eV"}}}, "known_limit": "Where a line on other endings gives only their values, their warnings weren't printed. Such an ending may have a field, charge in its bands, next to no gap or rearranged atoms, as about half of those in a test of junctions did.", "warnings": ["Nothing tests whether the two crystals would react, or whether this interface could be grown. Other faces, endings or oxygen contents can give very different values."], "substrate": {"formula": "TaIr3", "space_group": "Pm-3m", "lattice_lengths_A": [3.886, 3.886, 3.886], "face": "(111)", "cells_in_the_ending": 1, "outer_planes_before_relaxing": "TaIr₃, TaIr₃ at 2.2 Å", "bare_work_function_eV": 5.44}, "film": {"formula": "Nb2AlC", "space_group": "P6_3/mmc", "lattice_lengths_A": [3.097, 3.097, 13.922], "face": "(0001)", "cells_in_the_ending": 1, "outer_planes_before_relaxing": "Nb, C at 1.3 Å, Nb at 2.5 Å", "bare_work_function_eV": 4.76}, "fit": "3 cells of Nb₂AlC(0001) on 1 of TaIr₃(111), with [01-10] along [10-1], in 26.2 Å² and 48 atoms; the film is strained by +2.5% and +2.5% in the plane and −2.2% along its normal", "values": {"work_of_separation_J_per_m2": 5.7, "shortest_distance_across_A": 2.52, "contact_potential_eV": -0.67}, "standard_errors": {}, "definitions": {"work_of_separation_J_per_m2": "The energy to part the interface into two relaxed slabs, with the film still strained.", "shortest_distance_across_A": "The shortest distance between an atom of the substrate and one of the film.", "contact_potential_eV": "The film's work function less the substrate's, on the bare faces that join."}, "search": ["the learned potential PET-MAD, with D3's dispersion, relaxed 32 placings of 2 pairs of endings, and has a work of separation of 5.96 J/m² for this one", "TaIr₃ ends, before relaxing and in one cell of its face, in TaIr₃, TaIr₃ at 2.2 Å", "Nb₂AlC ends, before relaxing and in one cell of its face, in Nb, C at 1.3 Å, Nb at 2.5 Å"], "other_endings": ["in the same DFT with Nb₂AlC ending in Al, Nb at 2.2 Å, which ranks 0.81 J/m² behind: contact potential −1.29 eV and work of separation 4.90 J/m²"], "bonding": "shortest distance across 2.52 Å (Nb–Ir, the film's atom first); contacts within 1.17 times their covalent radii and 0.7 Å of both atoms' shortest: Nb–Ir 26.8 per nm² at 2.52–3.13 Å, Nb–Ta 7.6 per nm² at 2.77–3.28 Å", "structure": {"cell_A": [[5.496, 0.0, 0.0], [-2.748, 4.759, 0.0], [0.0, 0.0, 38.4]], "symbols": "Ta Ir Ir Ir Ta Ir Ir Ir Ta Ir Ir Ir Ta Ir Ir Ir Ta Ir Ir Ir Ta Ir Ir Ir Al Nb C Nb Al Nb C Nb Al Nb C Nb Al Nb C Nb Al Nb C Nb Al Nb C Nb", "substrate_atoms": 24, "positions_from_the_learned_potential_A": [[2.75, 1.58, 6.75], [-1.36, 3.95, 6.72], [0.0, 1.61, 6.72], [1.36, 3.95, 6.72], [-0.0, 3.17, 8.84], [4.12, 0.79, 8.92], [2.75, 3.17, 8.92], [1.37, 0.79, 8.92], [2.75, 4.76, 11.16], [1.37, 2.38, 11.16], [0.0, 4.76, 11.16], [4.12, 2.38, 11.16], [2.75, 1.59, 13.36], [-1.37, 3.97, 13.41], [0.01, 1.59, 13.41], [1.37, 3.97, 13.4], [-0.03, 3.15, 15.71], [4.11, 0.77, 15.63], [2.73, 3.18, 15.63], [1.4, 0.8, 15.65], [0.08, 0.06, 17.78], [1.38, 2.41, 17.99], [0.05, 4.73, 18.0], [4.04, 2.33, 17.88], [0.21, 4.25, 31.68], [2.02, 1.08, 29.51], [3.86, 1.08, 28.3], [0.19, 4.25, 27.09], [2.03, 1.08, 24.9], [0.19, 4.26, 22.72], [3.86, 1.11, 21.47], [2.0, 1.07, 20.29], [0.21, 1.08, 31.68], [-0.72, 2.67, 29.51], [1.11, 2.67, 28.3], [0.19, 1.08, 27.09], [-0.72, 2.67, 24.9], [0.19, 1.08, 22.71], [1.11, 2.65, 21.56], [-0.64, 2.72, 20.25], [2.95, 2.67, 31.68], [2.02, 4.25, 29.51], [-1.64, 4.25, 28.3], [2.94, 2.67, 27.09], [2.03, 4.26, 24.9], [2.96, 2.66, 22.7], [-1.65, 4.25, 21.48], [1.94, 4.22, 20.35]], "relaxed_positions_A": [[2.75, 1.58, 6.75], [-1.36, 3.95, 6.72], [0.0, 1.61, 6.72], [1.36, 3.95, 6.72], [-0.0, 3.17, 8.84], [4.12, 0.79, 8.92], [2.75, 3.17, 8.92], [1.37, 0.79, 8.92], [2.75, 4.76, 11.16], [1.37, 2.38, 11.16], [0.0, 4.76, 11.16], [4.12, 2.38, 11.16], [2.75, 1.59, 13.37], [-1.37, 3.97, 13.41], [0.0, 1.59, 13.41], [1.37, 3.97, 13.4], [-0.02, 3.15, 15.71], [4.11, 0.79, 15.63], [2.73, 3.18, 15.63], [1.39, 0.8, 15.64], [0.07, 0.08, 17.8], [1.39, 2.41, 17.96], [0.06, 4.72, 17.98], [4.05, 2.36, 17.86], [0.26, 4.19, 31.71], [2.08, 1.01, 29.54], [3.91, 1.02, 28.33], [0.25, 4.19, 27.12], [2.08, 1.02, 24.93], [0.23, 4.19, 22.73], [3.91, 1.03, 21.47], [2.05, 1.01, 20.24], [0.26, 1.02, 31.71], [-0.67, 2.6, 29.54], [1.16, 2.6, 28.33], [0.25, 1.02, 27.12], [-0.67, 2.6, 24.93], [0.25, 1.02, 22.73], [1.16, 2.58, 21.56], [-0.57, 2.62, 20.21], [3.01, 2.6, 31.71], [2.08, 4.19, 29.54], [-1.59, 4.19, 28.33], [2.99, 2.6, 27.12], [2.08, 4.19, 24.93], [3.02, 2.59, 22.71], [-1.6, 4.17, 21.47], [1.99, 4.13, 20.35]], "largest_force_eV_per_A": 0.052}, "run_times": ["structure search with the learned potential PET-MAD and D3 (48 atoms): 169 s on 16 vCPUs (AMD EPYC).", "r²SCAN+rVV10 relaxation of a slab in our DFT code, 5 runs (24 to 48 atoms): 39 to 230 s each on 16 vCPUs (AMD EPYC, Intel Xeon).", "r²SCAN+rVV10 single point of a slab in our DFT code, 5 runs (24 to 48 atoms): 18 to 206 s each on 16 vCPUs (AMD EPYC, Intel Xeon)."]}